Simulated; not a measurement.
{"formula": "Sr5Sn2", "space_group": "C2/c", "property": "orbital make-up of the electronic states", "method": {"name": "r²SCAN, with Löwdin's projections of the states", "program": "our DFT code", "known_error": "In our tests on 61 crystals, our DFT code and VASP agreed within 0.05 eV on a centre and 1 point on a share nine times in ten, but another choice of orbitals often changes a share by 10 to 60% of itself, and typically moves a centre by 0.1 eV, or by 0.3 for an early metal's d and 0.7 for a metal's p."}, "notes": ["Our DFT code projects the states on free atoms' orbitals, made orthogonal by Löwdin's method, and our own script averages over energy, so counts and shares are approximate.", "A shell's centre is the mean energy of the middle 80% of its filled states, over all its element's atoms, and its marks are the means around their 10% and 90% points. Its count includes its share of the bonds, so a formally empty shell has one too.", "Energies are from the Fermi level, and states are counted down to −17 eV. A shell may have gaps between its marks, so its centre is a mean and needn't be a level. Weight in a distant band can pull a mark far out, and the centre too.", "Densities of states are of both spins, and are converged to about 5%, except beside narrow peaks and in dips. Those at the Fermi level are averaged over about 0.1 eV, so beside a steep edge they take in its tail.", "The rest of the states lies in shells that aren't named, such as most elements' outer s, or in no orbital, as between the atoms. Most metals' empty p shells aren't projected on, so their neighbours' counts and shares take in part of that weight.", "The empty d shell of Sr is projected on for the shares, and not for the counts.", "The d shell of Sr is wide enough to take in part of the neighbours' states, so its weight at the Fermi level can be too high.", "These states are calculated without spin–orbit coupling, which would split Sn 5p."], "structure": {"cell": {"a": 18.162, "b": 7.71, "c": 8.508, "beta": 95.51}, "sites": [["Sr", "4e", 0, 0.0603, 0.25], ["Sr", "8f", 0.0893, 0.3656, 0.9297], ["Sr", "8f", 0.2238, 0.0532, 0.3112], ["Sn", "8f", 0.1062, 0.2257, 0.5591]], "relaxed_in": "r²SCAN", "starting_structure": "a calculated one from the Alexandria database"}, "values": {"filled_shells": {"Sn 5s": {"electrons_per_atom": 1.7, "centre_eV": -6.9, "lower_mark_eV": -7.2, "upper_mark_eV": -5.5}, "Sn 5p": {"electrons_per_atom": 4.5, "centre_eV": -1.43, "lower_mark_eV": -2.4, "upper_mark_eV": -0.8}}, "states_at_the_fermi_level_per_eV_per_atom": null, "mean_states_per_eV_per_atom_in_ranges_from_the_fermi_level": {"−1.5 to 0 eV": 0.77, "−0.3 to 0 eV": 0.74, "0 to 0.3 eV": 0.17, "0 to 1.5 eV": 0.88}, "shares_at_the_fermi_level_percent": {"Sr 4d": 60, "Sn 5p": 14, "the rest": 25}, "states_at_the_fermi_level_per_eV_per_atom_of_its_element": null}, "ground_state": {"method": "r²SCAN", "program": "our DFT code", "energy_above_hull_meV_per_atom": null, "magnetic_order": "none"}, "notes_on_the_results": {"notes": ["No value is given for the states at the Fermi level, since the states vary too steeply with energy there for an average to describe them.", "Within 1.5 eV of the Fermi level the density of states, per eV and atom and averaged over about 0.1 eV, is highest (1.93) at −1.05 eV. It stays above half of that from −1.33 to −0.88 eV. Within 1.5 eV of the Fermi level it is lowest (0.040) at −0.65 eV."]}, "run_times": {"this_property": ["Our DFT code, r²SCAN single point with density of states, 2 runs (14 atoms, 5×5×5 k-mesh, 800-point k-mesh for the density of states): 85 s to 3.2 min each on 16 vCPUs.", "Of these, the runs added for the analysis of the shells (methods run: r²SCAN) used 52 vCPU-minutes.", "Of these, the runs added for the analysis of the Fermi level (methods run: r²SCAN) used 23 vCPU-minutes.", "A calculation may also rest on runs that weren't added for it."]}}